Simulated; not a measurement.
{"formula": "Sr3In9Sn2", "space_group": "Immm", "property": "orbital make-up of the electronic states", "method": {"name": "r²SCAN, with Löwdin's projections of the states", "program": "our DFT code", "known_error": "In our tests on 61 crystals, our DFT code and VASP agreed within 0.05 eV on a centre and 1 point on a share nine times in ten, but another choice of orbitals often changes a share by 10 to 60% of itself, and typically moves a centre by 0.1 eV, or by 0.3 for an early metal's d and 0.7 for a metal's p."}, "notes": ["Our DFT code projects the states on free atoms' orbitals, made orthogonal by Löwdin's method, and our own script averages over energy, so counts and shares are approximate.", "A shell's centre is the mean energy of the middle 80% of its filled states, over all its element's atoms, and its marks are the means around their 10% and 90% points. Its count includes its share of the bonds, so a formally empty shell has one too.", "Energies are from the Fermi level, and states are counted down to −17 eV. A shell may have gaps between its marks, so its centre is a mean and needn't be a level. Weight in a distant band can pull a mark far out, and the centre too.", "Densities of states are of both spins, and are converged to about 5%, except beside narrow peaks and in dips. Those at the Fermi level are averaged over about 0.1 eV, so beside a steep edge they take in its tail.", "The rest of the states lies in shells that aren't named, such as most elements' outer s, or in no orbital, as between the atoms. Most metals' empty p shells aren't projected on, so their neighbours' counts and shares take in part of that weight.", "The empty d shell of Sr is projected on for the shares, and not for the counts.", "The d shell of Sr is wide enough to take in part of the neighbours' states, so its weight at the Fermi level can be too high.", "These states are calculated without spin–orbit coupling, which would split In 5p and Sn 5p.", "The remaining notes are on the crystal's structure and ground state.", "r²SCAN puts grey tin, the reference for Sn, about 0.1 eV per atom too far below white tin, the metal (against the real difference in Mehl et al., arXiv:2010.07168). So a metal's formation energy can be about 0.1 eV too high for each Sn atom, as our fit to measured intermetallics also finds, with a wide scatter. That changes its energy above the hull only where elemental Sn is a competing phase."], "structure": {"cell": {"a": 4.936, "b": 11.291, "c": 14.539}, "sites": [["Sr", "2a", 0, 0, 0], ["Sr", "4i", 0, 0, 0.3154], ["In", "2d", 0.5, 0, 0.5], ["In", "8l", 0, 0.2738, 0.1471], ["In", "8l", 0, 0.374, 0.3374], ["Sn", "4h", 0, 0.209, 0.5]], "relaxed_in": "r²SCAN", "starting_structure": "a calculated one from the Alexandria database"}, "values": {"filled_shells": {"In 5s": {"electrons_per_atom": 1.2, "centre_eV": -5.49, "lower_mark_eV": -8.7, "upper_mark_eV": -1.6}, "In 5p": {"electrons_per_atom": 2.2, "centre_eV": -2.99, "lower_mark_eV": -7.4, "upper_mark_eV": -0.6}, "Sn 5s": {"electrons_per_atom": 1.5, "centre_eV": -6.9, "lower_mark_eV": -9.4, "upper_mark_eV": -1.8}, "Sn 5p": {"electrons_per_atom": 2.6, "centre_eV": -3.01, "lower_mark_eV": -6.8, "upper_mark_eV": -0.7}}, "states_at_the_fermi_level_per_eV_per_atom": 0.39, "mean_states_per_eV_per_atom_in_ranges_from_the_fermi_level": {"−1.5 to 0 eV": 0.41, "−0.3 to 0 eV": 0.35, "0 to 0.3 eV": 0.37, "0 to 1.5 eV": 0.46}, "shares_at_the_fermi_level_percent": {"In 5p": 47, "Sr 4d": 19, "In 5s": 14, "Sn 5p": 13, "Sn 5s": 3, "the rest": 4}, "states_at_the_fermi_level_per_eV_per_atom_of_its_element": {"Sr 4d": 0.35, "In 5s": 0.085, "In 5p": 0.29, "Sn 5s": 0.071, "Sn 5p": 0.36}}, "ground_state": {"method": "r²SCAN", "program": "our DFT code", "energy_above_hull_meV_per_atom": 33, "magnetic_order": "none"}, "notes_on_the_results": {"notes": ["Within 1.5 eV of the Fermi level the density of states, per eV and atom and averaged over about 0.1 eV, is highest (0.60) at +1.40 eV. Within 1.5 eV of the Fermi level it is lowest (0.33) at −0.20 eV."]}, "run_times": {"this_property": ["Our DFT code, r²SCAN single point with density of states, 2 runs (14 atoms, 8×8×8 k-mesh, 15×15×15 k-mesh for the density of states): 3.9 to 5.0 min each on 16 vCPUs (Intel Xeon).", "Of these, the runs added for the analysis of the shells (methods run: r²SCAN) used 62 vCPU-minutes.", "Of these, the runs added for the analysis of the Fermi level (methods run: r²SCAN) used 81 vCPU-minutes.", "A calculation may also rest on runs that weren't added for it."]}}